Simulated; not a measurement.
{"reaction": "Sc(iPr-amd)3 + H2O → Sc(OH)(iPr-amd)2 + HiPr-amd", "what": "Exchange of iPr-amd in tris(N,N'-diisopropylacetamidinato)scandium with H2O, in the gas", "ligands": {"iPr-amd": "N,N'-diisopropylacetamidinato", "OH": "hydroxo"}, "about": "Each species is calculated as one uncharged molecule in vacuum, in its lowest form found, whatever its form in a real solid, liquid or vapour. Molecules are chosen to fill series, and some have never been made.", "series": ["Exchange of iPr-amd in M(iPr-amd)3 with H2O, in the gas", "Exchange of X in ScX3 with H2O, in the gas"], "method": {"program": "The DFT code, in Gaussian basis sets, with all electrons and scalar relativity (X2C).", "structures": "Shapes, conformers and spins were searched with the learned potential OrbMol-v2. The lowest few of each spin were then relaxed in PBE0-D3(BJ), which also gave the harmonic vibrations. That used x2c-TZVPPall on C and H, and the energies' basis on other atoms.", "energies": "Single points on those structures, each with a search for lower electronic states, in x2c-TZVPPall (quadruple zeta from K on) with added diffuse functions, and with no counterpoise correction. Open shells are unrestricted, and so is a singlet where that lowers it. Each species has the spin that is lowest in ωB97M-V, which is the main method. ωB97M(2) is a double hybrid.", "thermal_terms": "An ideal gas at 1 bar, of rigid rotors with PBE0-D3(BJ)'s unscaled harmonic vibrations. The entropy of modes under about 100 cm⁻¹ is damped by Grimme's formula. Only one conformer counts, so entropies and free energies of floppy molecules are rough. All the methods share these terms, and the spin–orbit shift.", "charges_and_bond_orders": "Intrinsic charges and spin populations come from the DFT code's own form of intrinsic atomic orbitals, and bond orders are Wiberg–Mayer indices in similar orbitals.", "spin_orbit_coupling": "Only degenerate radicals' first-order lowering is counted, from their PBE0 orbitals, or for a free atom from the DFT code's built-in PBE atom."}, "check_against_measurements": "This reaction counts as unchecked, as the check had too few cases like it. On 30 measured exchange enthalpies (nearly all the mean, per ligand, of replacing all of a centre's halides, methyls or hydrides with HF or water), ωB97M-V is off by a mean of 5 kJ/mol (11%), and passes the marks that were set beforehand.", "check_of_the_search": "Of 139 random reactions that were searched again, with 2.5 times the effort and other random starts, 0 of 263 species and 2 of 32 saddles came out over 4 kJ/mol lower. The largest fall in a barrier was 41 kJ/mol (13%). The reaction enthalpies moved by a mean of 0.1 kJ/mol (0.04%). That leaves out 1 whose repeat hadn't ended.", "products_less_reactants": {"enthalpy_at_298_K_kJ_per_mol": {"ωB97M-V": 35.1, "PBE0-D3(BJ)": 28.2, "r²SCAN-D4": 19.8, "ωB97M(2)": 33.7}, "agreement": "The 4 values agree on its sign. They span 15 kJ/mol, or 44% of ωB97M-V's.", "its_parts_kJ_per_mol": {"ωB97M-V electronic energy": 35.1, "spin–orbit shift": 0.0, "PBE0-D3(BJ) zero-point energy": 1.8, "heating to 298 K": -1.8}, "PBE0-D3(BJ)_entropy_at_298_K_J_per_mol_K": 94, "ωB97M-V_Gibbs_energy_at_1_bar_kJ_per_mol": {"298 K": 7, "500 K": -13, "700 K": -34}, "D3(BJ)_dispersion's_part_of_PBE0's_value_kJ_per_mol": 53.8}, "barrier": {"path": "One step, in the reactant's spin, in which one molecule of the co-reactant binds to the centre, and passes a hydrogen to the leaving ligand's donor atom. No other mechanism was searched, and one may be faster. Any complex of the two reactants isn't calculated here. Where a Lewis acid meets a base such as NH3 or H2O, the barrier from their complex can be higher by 100 kJ/mol or more.", "search": "It's the lowest found in 48 tries with the learned potential OrbMol-v2, refined in ωB97M-V. Only the potential's own saddle, which lies close by, was followed downhill to both sides. ", "check_against_measurements": "This kind of step is unchecked, as the check had no such case. A check on 9 measured activation energies (of β-hydride elimination from alkyls of B, Al and Ga, and of the decay of SiH4, Si2H6 and GeH4) missed its marks, as only 5 gave a saddle in PBE0. With ωB97M-V added for such saddles, 9 of the same cases give one, and ωB97M-V is off by a mean of 10 kJ/mol (6.3%), and most on Si2H6, whose saddle lies under its products. Its changes between like molecules are 83% off, and too few are clear for a verdict.", "notes": ["PBE0-D3(BJ) gave no saddle here that could be followed down to both sides, so for this barrier the structures and vibrations of the saddle and the reactants are ωB97M-V's.", "The saddle lies below the separate reactants, which first bind to each other.", "In enthalpy the saddle lies below the separate products, so parting those takes more than this barrier."], "from_the_separate_reactants_to_the_saddle_without_tunnelling": {"enthalpy_at_298_K_kJ_per_mol": {"ωB97M-V": -15.3, "PBE0-D3(BJ)": -15.8, "r²SCAN-D4": -27.1, "ωB97M(2)": -13.0}, "agreement": "The 4 values agree on its sign. They span 14 kJ/mol, or 92% of ωB97M-V's.", "its_parts_kJ_per_mol": {"ωB97M-V electronic energy": -14.9, "spin–orbit shift": 0.0, "ωB97M-V zero-point energy": 8.5, "heating to 298 K": -8.9}, "ωB97M-V_entropy_at_298_K_J_per_mol_K": -190, "ωB97M-V_Gibbs_energy_at_1_bar_kJ_per_mol": {"298 K": 41, "500 K": 77, "700 K": 112}, "D3(BJ)_dispersion's_part_of_PBE0's_value_kJ_per_mol": -14.8}, "saddle_in_ωB97M-V_with_PBE0's_charges_and_orders": {"imaginary_wavenumber_cm⁻¹": 150, "breaking": [{"bond": "O–H", "length_Å": 1.088, "order": 0.53}, {"bond": "Sc–N", "length_Å": 2.919, "order": 0.07}], "forming": [{"bond": "N–H", "length_Å": 1.428, "order": 0.32}, {"bond": "Sc–O", "length_Å": 2.203, "order": 0.34}], "moving_hydrogen's_intrinsic_charge_e": 0.34, "centre's_intrinsic_charge_e": 1.38, "atoms_Å": "Sc 0.000 0.000 0.000; C -2.034 -0.208 -4.886; C -0.703 -0.011 -4.162; C -0.304 1.461 -4.163; N -0.771 -0.448 -2.779; C -0.593 -1.695 -2.386; C -0.526 -2.838 -3.375; N -0.480 -1.906 -1.076; C -0.520 -3.278 -0.565; C 0.882 -3.846 -0.367; C -1.285 -3.311 0.752; H -2.326 -1.258 -4.904; H -1.980 0.151 -5.915; H -2.817 0.350 -4.369; H 0.076 -0.561 -4.704; H -1.050 2.051 -3.624; H -0.227 1.848 -5.180; H 0.654 1.593 -3.661; H -1.494 -3.339 -3.420; H -0.293 -2.485 -4.375; H 0.218 -3.575 -3.084; H -1.060 -3.920 -1.267; H 0.839 -4.861 0.033; H 1.445 -3.870 -1.301; H 1.427 -3.220 0.338; H -1.369 -4.335 1.121; H -2.289 -2.904 0.624; H -0.773 -2.711 1.505; C -0.905 3.929 -0.511; C 0.200 3.414 0.412; C -0.298 3.366 1.852; N 0.651 2.087 0.031; C 1.604 1.895 -0.869; C 2.324 3.054 -1.516; N 1.859 0.617 -1.132; C 2.896 0.245 -2.086; C 2.719 -1.207 -2.506; C 4.303 0.449 -1.520; H -1.759 3.254 -0.473; H -1.224 4.930 -0.215; H -0.570 3.969 -1.549; H 1.040 4.117 0.378; H -1.139 2.676 1.930; H -0.624 4.352 2.186; H 0.490 3.014 2.520; H 1.616 3.822 -1.819; H 3.009 3.503 -0.795; H 2.900 2.750 -2.384; H 2.807 0.850 -2.998; H 1.781 -1.343 -3.040; H 2.711 -1.858 -1.631; H 3.536 -1.516 -3.159; H 4.459 1.471 -1.178; H 4.469 -0.215 -0.671; H 5.056 0.226 -2.279; C -2.743 -1.072 3.510; C -2.308 0.148 2.697; C -3.429 0.550 1.750; N -1.083 -0.122 1.957; C 0.079 -0.224 2.592; C 0.270 0.087 4.058; N 1.093 -0.594 1.819; C 2.456 -0.585 2.338; C 3.267 -1.674 1.649; C 3.122 0.779 2.162; H -3.647 -0.857 4.081; H -2.949 -1.907 2.839; H -1.969 -1.391 4.208; H -2.164 0.991 3.384; H -4.336 0.771 2.313; H -3.161 1.430 1.168; H -3.659 -0.277 1.071; H 1.090 0.790 4.191; H -0.621 0.509 4.509; H 0.529 -0.824 4.600; H 2.442 -0.823 3.406; H 3.210 -1.550 0.568; H 2.883 -2.662 1.901; H 4.315 -1.626 1.950; H 3.196 1.015 1.101; H 4.125 0.778 2.594; H 2.541 1.570 2.638; O -1.861 0.764 -0.897; H -1.514 0.309 -1.823; H -2.661 0.311 -0.621"}}, "rates": {"method": "Transition-state theory for this one path, with no tunnelling or recrossing, for a free precursor molecule in 100 Pa of the co-reactant. It's capped where the step or its reverse would outrun the collisions of hard spheres 5 Å across. Where the two bind by over about 90 kJ/mol, most of the precursor can be held as their complex, and reacts more slowly than this. It's the forward rate alone, in the high-pressure limit, so a small molecule at a reactor's pressure can be far slower, and a surface far faster. The rates aren't checked against measurements, and an error of 10 kJ/mol changes one 8-fold at 300 °C. The methods share their entropies, whose error can be tenfold too, and isn't in the spread.", "200 °C": {"log10_of_the_rate_per_s": {"ωB97M-V": 2.0, "PBE0-D3(BJ)": 2.1, "r²SCAN-D4": 3.3, "ωB97M(2)": 1.7}, "spread_across_methods_in_powers_of_ten": 1.6, "in_ωB97M-V": {"set_by": "the saddle", "ΔH_kJ_per_mol": -16, "log10_of_the_prefactor_of_exp(−ΔH/RT)_per_s": 0.2}}, "300 °C": {"log10_of_the_rate_per_s": {"ωB97M-V": 1.9, "PBE0-D3(BJ)": 1.9, "r²SCAN-D4": 3.0, "ωB97M(2)": 1.7}, "spread_across_methods_in_powers_of_ten": 1.3, "in_ωB97M-V": {"set_by": "the saddle", "ΔH_kJ_per_mol": -16, "log10_of_the_prefactor_of_exp(−ΔH/RT)_per_s": 0.4}}, "400 °C": {"log10_of_the_rate_per_s": {"ωB97M-V": 1.8, "PBE0-D3(BJ)": 1.9, "r²SCAN-D4": 2.7, "ωB97M(2)": 1.6}, "spread_across_methods_in_powers_of_ten": 1.1, "in_ωB97M-V": {"set_by": "the saddle", "ΔH_kJ_per_mol": -16, "log10_of_the_prefactor_of_exp(−ΔH/RT)_per_s": 0.6}}}, "species": [{"species": "Sc(iPr-amd)3", "name": "tris(N,N'-diisopropylacetamidinato)scandium", "formula": "C24H51N6Sc", "spin": "singlet", "starts_relaxed": {"by the learned potential": 68, "by DFT, until clearly higher": 2}, "in_PBE0-D3(BJ)": {"bonds_to_the_centre": [{"ligand": "iPr-amd", "count": 2, "binds": "by 2 of its 2 possible donor atoms", "distances_Å": {"Sc–N": [2.189, 2.202]}, "sum_of_those_bonds'_orders": 0.85, "ligand's_intrinsic_charge_e": -0.44}, {"ligand": "iPr-amd", "count": 1, "binds": "by 2 of its 2 possible donor atoms", "distances_Å": {"Sc–N": [2.209, 2.216]}, "sum_of_those_bonds'_orders": 0.82, "ligand's_intrinsic_charge_e": -0.47}], "angles_degrees": {"N–Sc–N": [60, 61, 95, 99, 101, 111, 150, 160]}, "centre's_charge_e": {"intrinsic": 1.36, "Bader": 2.11}, "dipole_moment_D": 0.26, "highest_filled_level_eV": -5.31, "orbital_gap_eV": 5.06, "zero_point_energy_kJ_per_mol": 1926.1, "entropy_at_298_K_J_per_mol_K": 969, "strongest_harmonic_infrared_bands_[cm⁻¹,km/mol]": [[1257, 299], [1460, 253], [1567, 468], [1579, 1069], [3128, 390]], "atoms_Å": "Sc 0.000 0.000 0.000; C -3.539 -0.259 -2.672; C -2.035 -0.045 -2.806; C -1.718 1.434 -2.944; N -1.306 -0.575 -1.678; C -0.949 -1.849 -1.581; C -1.402 -2.915 -2.540; N -0.134 -2.109 -0.572; C 0.263 -3.439 -0.185; C 1.779 -3.519 -0.083; C -0.391 -3.811 1.141; H -3.786 -1.317 -2.573; H -4.069 0.136 -3.543; H -3.914 0.253 -1.784; H -1.703 -0.533 -3.733; H -2.036 1.975 -2.051; H -2.229 1.866 -3.806; H -0.643 1.588 -3.057; H -2.044 -3.632 -2.026; H -1.958 -2.501 -3.376; H -0.544 -3.464 -2.932; H -0.059 -4.172 -0.934; H 2.100 -4.497 0.283; H 2.247 -3.344 -1.053; H 2.144 -2.756 0.608; H -0.080 -4.806 1.470; H -1.478 -3.799 1.050; H -0.109 -3.086 1.906; C -0.964 4.092 -0.171; C 0.237 3.436 0.501; C 0.003 3.289 1.998; N 0.510 2.148 -0.090; C 1.540 1.936 -0.896; C 2.467 3.046 -1.311; N 1.686 0.673 -1.270; C 2.649 0.232 -2.250; C 2.015 -0.814 -3.156; C 3.907 -0.316 -1.588; H -1.849 3.464 -0.050; H -1.175 5.070 0.268; H -0.789 4.222 -1.240; H 1.095 4.105 0.371; H -0.846 2.628 2.179; H -0.206 4.258 2.457; H 0.876 2.853 2.485; H 1.909 3.873 -1.751; H 2.988 3.435 -0.434; H 3.217 2.713 -2.022; H 2.946 1.068 -2.896; H 1.138 -0.405 -3.660; H 1.691 -1.674 -2.568; H 2.725 -1.155 -3.912; H 4.377 0.441 -0.958; H 3.654 -1.170 -0.956; H 4.634 -0.646 -2.334; C -3.544 -1.269 1.320; C -2.911 0.011 1.853; C -3.544 1.237 1.212; N -1.493 0.002 1.600; C -0.578 -0.136 2.546; C -0.930 -0.122 4.007; N 0.661 -0.265 2.090; C 1.819 -0.245 2.953; C 2.102 -1.609 3.574; C 3.019 0.235 2.155; H -4.626 -1.269 1.474; H -3.342 -1.361 0.251; H -3.122 -2.143 1.819; H -3.111 0.059 2.930; H -4.629 1.232 1.333; H -3.152 2.155 1.654; H -3.316 1.256 0.144; H -1.533 0.755 4.246; H -1.523 -1.005 4.257; H -0.047 -0.118 4.639; H 1.668 0.474 3.770; H 2.306 -2.344 2.792; H 1.249 -1.970 4.152; H 2.970 -1.565 4.236; H 3.222 -0.448 1.328; H 3.911 0.287 2.783; H 2.829 1.221 1.731"}}, {"species": "H2O", "name": "water", "formula": "H2O", "smiles": "O", "spin": "singlet"}, {"species": "Sc(OH)(iPr-amd)2", "name": "bis(N,N'-diisopropylacetamidinato)(hydroxo)scandium", "formula": "C16H35N4OSc", "spin": "singlet", "starts_relaxed": {"by the learned potential": 52, "by DFT, until clearly higher": 2}, "in_PBE0-D3(BJ)": {"bonds_to_the_centre": [{"ligand": "OH", "count": 1, "distances_Å": {"Sc–O": 1.883}, "bond_order": 0.91, "relaxed_force_constant_N_per_m": 271, "ligand's_intrinsic_charge_e": -0.49}, {"ligand": "iPr-amd", "count": 1, "binds": "by 2 of its 2 possible donor atoms", "distances_Å": {"Sc–N": [2.177, 2.19]}, "sum_of_those_bonds'_orders": 0.88, "ligand's_intrinsic_charge_e": -0.44}, {"ligand": "iPr-amd", "count": 1, "binds": "by 2 of its 2 possible donor atoms", "distances_Å": {"Sc–N": [2.162, 2.208]}, "sum_of_those_bonds'_orders": 0.88, "ligand's_intrinsic_charge_e": -0.44}], "angles_degrees": {"N–Sc–N": [61, 101, 102, 108, 153], "N–Sc–O": [103, 104, 122, 129]}, "centre's_charge_e": {"intrinsic": 1.36, "Bader": 2.1}, "dipole_moment_D": 1.76, "highest_filled_level_eV": -5.64, "orbital_gap_eV": 5.35, "zero_point_energy_kJ_per_mol": 1315.2, "entropy_at_298_K_J_per_mol_K": 785, "strongest_harmonic_infrared_bands_[cm⁻¹,km/mol]": [[676, 199], [1522, 198], [1578, 986], [3120, 174], [3128, 238]], "atoms_Å": "Sc 0.000 0.000 0.000; O 0.384 0.922 -1.596; H 0.684 1.201 -2.453; C 3.069 -0.810 2.342; C 1.872 -1.743 2.270; C 0.943 -1.535 3.461; N 1.168 -1.521 1.030; C 0.589 -2.503 0.349; C 0.798 -3.950 0.695; N -0.196 -2.087 -0.632; C -0.725 -2.953 -1.658; C 0.364 -3.367 -2.642; C -1.844 -2.226 -2.384; H 3.624 -0.953 3.271; H 3.743 -0.980 1.502; H 2.734 0.228 2.301; H 2.253 -2.771 2.308; H 0.099 -2.227 3.422; H 1.468 -1.685 4.407; H 0.542 -0.519 3.440; H 0.494 -4.137 1.726; H 0.229 -4.607 0.044; H 1.855 -4.212 0.615; H -1.155 -3.863 -1.215; H 0.794 -2.477 -3.107; H -0.039 -4.010 -3.428; H 1.170 -3.905 -2.140; H -1.467 -1.292 -2.809; H -2.660 -1.984 -1.702; H -2.246 -2.838 -3.193; C -4.044 0.306 0.089; C -3.188 -0.119 1.276; C -3.211 -1.629 1.462; N -1.823 0.322 1.116; C -1.340 1.406 1.714; C -2.208 2.314 2.539; N -0.048 1.608 1.512; C 0.644 2.805 1.933; C 1.073 2.725 3.394; C 1.844 3.022 1.027; H -3.640 -0.111 -0.836; H -5.075 -0.037 0.200; H -4.052 1.393 -0.017; H -3.621 0.327 2.179; H -2.644 -1.911 2.351; H -2.750 -2.123 0.605; H -4.234 -1.997 1.569; H -2.458 1.825 3.483; H -1.710 3.251 2.768; H -3.144 2.530 2.023; H -0.009 3.681 1.817; H 1.746 1.879 3.544; H 0.215 2.588 4.055; H 1.594 3.636 3.698; H 1.531 3.076 -0.017; H 2.550 2.194 1.122; H 2.368 3.943 1.289"}}, {"species": "HiPr-amd", "name": "N,N'-diisopropylacetamidine", "formula": "C8H18N2", "smiles": "CC(=NC(C)C)NC(C)C", "spin": "singlet"}], "run_times": ["search over shapes, conformers and spins, with the learned potential OrbMol-v2, 4 runs (3 to 82 atoms): 13 to 3,238 s each on 4 vCPUs (AMD EPYC, Intel Xeon).", "PBE0-D3(BJ) relaxations and vibrations, in the DFT code (82 atoms): 267 s on one H200.", "single points in four functionals, with PBE0's charges and bond orders, in the DFT code, 3 runs (82 to 85 atoms): 63 to 71 s each on one H200.", "PBE0-D3(BJ) relaxations and vibrations, in the DFT code (3 atoms): 7 s on 4 vCPUs (AMD EPYC).", "single points in four functionals, with PBE0's charges and bond orders, in the DFT code, 2 runs (3 atoms): 9 to 13 s each on 4 vCPUs (AMD EPYC).", "PBE0-D3(BJ) relaxations and vibrations, in the DFT code (57 atoms): 1,391 s on 32 vCPUs (AMD EPYC).", "single points in four functionals, with PBE0's charges and bond orders, in the DFT code (57 atoms): 514 s on 32 vCPUs (AMD EPYC).", "PBE0-D3(BJ) relaxations and vibrations, in the DFT code (28 atoms): 95 s on 16 vCPUs (AMD EPYC).", "single points in four functionals, with PBE0's charges and bond orders, in the DFT code (28 atoms): 60 s on 16 vCPUs (AMD EPYC).", "search for the saddle point, with the learned potential OrbMol-v2 (85 atoms): 10,969 s on 4 vCPUs (AMD EPYC).", "PBE0-D3(BJ) saddle search and vibrations, in the DFT code (85 atoms): 202 s on one H200.", "ωB97M-V saddle search, relaxations and vibrations, in the DFT code (85 atoms): 284 s on one H100."]}